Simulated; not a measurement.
{"formula": "Sr3CoMn2O9", "space_group": "C2/m", "property": "band gap", "method": {"name": "HSE06, without phonons or spin–orbit coupling", "program": "dft", "known_error": "In our tests HSE06 and r²SCAN disagreed on which magnets are half-metals, as on Co₂MnSi and Co₂FeSi, and we have no test of one spin's gap against measurement."}, "notes": ["HSE06 exaggerates a metal's splitting of the spins, and can make a half-metal of one that really has no such gap, or no moments.", "The calculation keeps the crystal's symmetry, so it could miss a gap that needs orbitals or charges to order, or atoms to pair.", "The remaining notes are on the crystal's structure and ground state.", "r²SCAN+U can choose the wrong magnetic order, or give one to a crystal that really has none.", "With a U, an order of the d orbitals can distort a crystal far more than it really does."], "caution": "The crystal's structure or ground state is in some doubt; see the notes after the results.", "structure": {"cell": {"a": 9.447, "b": 5.399, "c": 6.674, "beta": 90.36}, "sites": [["Sr", "2a", 0, 0, 0], ["Sr", "4i", 0.3333, 0, 0.6666], ["Co", "2c", 0, 0, 0.5], ["Mn", "4i", 0.3333, 0, 0.1673], ["O", "2b", 0, 0.5, 0], ["O", "4e", 0.25, 0.25, 0], ["O", "4i", 0.1728, 0, 0.328], ["O", "8j", 0.0839, 0.2533, 0.6712]], "relaxed_in": "r²SCAN+U (U = 2.3 eV on Co and 1.7 eV on Mn)", "starting_structure": "a calculated one from the Alexandria database"}, "values": {"band_gap_eV": 0.0, "gap_of_one_spin_eV": 2.14, "sizes_of_the_largest_moments_within_atomic_spheres_μB": {"Co": 3.02, "Mn": 2.6, "O": 0.21}}, "ground_state": {"method": "r²SCAN+U", "program": "dft", "energy_above_hull_meV_per_atom": 49, "band_gap_eV": 0.0, "magnetic_order": "ferromagnetic", "kind_of_order_is_decided_in_this_method": false}, "notes_on_the_results": {"notes": ["It is a half-metal in HSE06: the majority spin has a gap of 2.14 eV, with the Fermi level about 0.3 eV above the gap's lower edge.", "In r²SCAN+U it is a half-metal too.", "The remaining notes are on the crystal's structure and ground state.", "The crystal's structure is within 0.1 Å of space group P-3m1.", "The crystal's relaxation began in space group P-3m1 with 15 atoms in the primitive cell, and didn't keep that symmetry.", "The ground state's Fermi level lies about 0.4 eV below a gap of about 0.6 eV, with 1 hole between them for every 15 atoms.", "The crystal comes out as a metal with its U, which suits insulators: a U favours moments, and an order of charges or orbitals that would open a gap can be missed."]}, "run_times": {"this_property": ["HSE06 single point with band energies, 2 runs (15 atoms, 90 k-points, bands at 13 k-points, spin-polarised): 57 to 88 s each on 16 vCPUs (AMD EPYC).", "PBEsol+U single point, 6 runs (15 atoms, 18 k-points, spin-polarised): 8 to 12 s each on 4 vCPUs (AMD EPYC), summing to 60 s.", "PBEsol+U search for the lowest filling of the orbitals (15 atoms, 18 k-points, spin-polarised, light settings): 79 s on 4 vCPUs (AMD EPYC).", "Together these used 48 vCPU-minutes."]}}